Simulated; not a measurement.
{"formula": "SrMg2N2", "space_group": "P-3m1", "property": "point defect", "of": {"defect": "interstitial N"}, "method": {"name": "HSE06 supercell at one k-point, with the atoms held where r²SCAN left them after a search in PBEsol, and corrected for its size", "program": "VASP 6.6.1, with our DFT code for the band gap and the permittivities, and pydefect 0.10.1 for the correction", "known_error": "This sort of defect wasn't checked systematically, but donors' levels deeper than 0.1 eV were 0.3 eV from measured ones on average, and anion vacancies' 0.5 eV."}, "notes": ["Charges from +3 to −3 were calculated, in a supercell of 60 atoms whose images lie 9.6 Å apart. There, at one mean-value k-point, away from Γ, VASP relaxed 25 defect structures with PBEsol, and then, with r²SCAN, the best at each charge that the defect held. A relaxation stops, often at its first step in the second functional, once it is predicted to gain under 4 meV more in the first or 8 meV in the second, and that gain is counted. One that runs out of steps may have up to 50 meV left. The size correction (after Kumagai and Oba) uses a static permittivity of 14.4 to 19.1 by axis.", "VASP then ran HSE06 on six of the defect's structures and on the perfect cell, with the atoms held. Those are the states that were stable in r²SCAN or might become so, and the hybrid hasn't tested any other charge. The valence-band top is the perfect cell's highest level, moved by r²SCAN's step from its k-point to the true top, and the gap of 2.9 eV is HSE06's by our DFT code.", "Each charge's spin was chosen in PBEsol, at a k-point that splits degenerate levels, so a higher one may be the true one. Only its likeliest places were calculated, so a lower one may have been missed. Only the nearest neighbours are listed, so longer bonds may be left out.", "The remaining notes are on the crystal's structure and ground state.", "The gap in r²SCAN is typically 20 to 30% too narrow, by our tests."], "caution": "Some of these results are doubtful; see the notes after them.", "structure": {"cell": {"a": 3.612, "c": 6.346}, "sites": [["Sr", "1a", 0, 0, 0], ["Mg", "2d", "1/3", "2/3", 0.3694], ["N", "2d", "1/3", "2/3", 0.7195]], "relaxed_in": "r²SCAN", "starting_structure": "a calculated one from the Materials Project"}, "values": {"host_band_gap_eV": 2.91, "stable_charges": null, "transition_levels": [{"charges": "+2/+1", "above_valence_band_eV": null, "below_conduction_band_eV": null}, {"charges": "+1/0", "above_valence_band_eV": null, "below_conduction_band_eV": null}, {"charges": "0/-1", "above_valence_band_eV": null, "below_conduction_band_eV": null}]}, "ground_state": {"method": "r²SCAN", "program": "our DFT code", "energy_above_hull_meV_per_atom": 0, "magnetic_order": "none"}, "notes_on_the_results": {"notes": ["The study in r²SCAN has these doubts. A separate search, for the crystal's doping limits, found this defect lower, with a formation energy at the valence-band top of 1.54 eV at a charge of +1. So which charges are stable isn't settled, nor is any level or energy that this undercuts. The hybrid ran only on its structures, so a level beside a charge of +2, +1 and 0 isn't settled here either.", "As the Fermi level rises through the gap, the defect's charge seems to go from +2 to +1, then 0, then −1. (+2/+1) isn't settled, and came out 0.71 eV above the valence-band top and 2.20 eV below the conduction-band bottom. (+1/0) isn't settled, and came out 0.85 eV above the valence-band top and 2.06 eV below the conduction-band bottom. (0/−1) isn't settled, and came out 1.81 eV above the valence-band top and 1.10 eV below the conduction-band bottom.", "Counting from the valence-band top, the study from r²SCAN's energies, in the same gap, has (+2/+1) at 0.91 eV; (+1/0) at 0.92 eV; (0/−1) at 1.82 eV. Not all of that study's levels are settled.", "At a charge of −1, it has 1 N at 1.44 Å. At a charge of 0, with one unpaired electron and 83% of the atoms' spin on two N, it has 1 N at 1.35 Å. At a charge of +1, it has 1 N at 1.28 Å. At a charge of +2, with one unpaired electron and 83% of the atoms' spin on two N, it has 1 N at 1.23 Å.", "At a charge of +2, HSE06 leaves a force of 2.1 eV/Å, net of any in the perfect cell, on an atom, so that state might gain up to some tenths of an eV by relaxing.", "HSE06 often makes so wide a gap too narrow, by a few tenths of an eV or, in the widest, by over 2 eV, so levels may lie further from one edge or both than is given, and one just inside the true gap may be missed."]}, "run_times": {"this_property": ["Our DFT code, r²SCAN single point (5 atoms, 196 k-points): 7 s on 4 vCPUs (Intel Xeon).", "Our DFT code, HSE06 single point with band energies (5 atoms, 196 k-points, bands at 3 k-points): 18 s on 16 vCPUs (AMD EPYC).", "Our DFT code, r²SCAN single point with band energies (5 atoms, 288 k-points, bands at 4 k-points): 7 s on 4 vCPUs (Intel Xeon).", "Our DFT code, r²SCAN DFPT Γ-point phonons, permittivity and Born charges with their ground state (5 atoms, 243 k-points, further k-points of its own for the field's response): 26 s on 4 vCPUs (AMD EPYC).", "pydefect, finite-size charge corrections, 40 runs: 2 to 4 s each on 4 vCPUs, summing to 1.7 min.", "Its runs, timed or not, include those on the perfect crystal, and the semilocal search for the defect's structures."]}}